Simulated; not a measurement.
{"formula": "Sr2InGa", "space_group": "P4/mmm", "property": "orbital make-up of the electronic states", "method": {"name": "r²SCAN, with Löwdin's projections of the states", "program": "our DFT code", "known_error": "In our tests on 61 crystals, our DFT code and VASP agreed within 0.05 eV on a centre and 1 point on a share nine times in ten, but another choice of orbitals often changes a share by 10 to 60% of itself, and typically moves a centre by 0.1 eV, or by 0.3 for an early metal's d and 0.7 for a metal's p."}, "notes": ["Our DFT code projects the states on free atoms' orbitals, made orthogonal by Löwdin's method, and our own script averages over energy, so counts and shares are approximate.", "A shell's centre is the mean energy of the middle 80% of its filled states, over all its element's atoms, and its marks are the means around their 10% and 90% points. Its count includes its share of the bonds, so a formally empty shell has one too.", "Energies are from the Fermi level, and states are counted down to −17 eV. A shell may have gaps between its marks, so its centre is a mean and needn't be a level. Weight in a distant band can pull a mark far out, and the centre too.", "Densities of states are of both spins, and are converged to about 5%, except beside narrow peaks and in dips. Those at the Fermi level are averaged over about 0.1 eV, so beside a steep edge they take in its tail.", "The rest of the states lies in shells that aren't named, such as most elements' outer s, or in no orbital, as between the atoms. Most metals' empty p shells aren't projected on, so their neighbours' counts and shares take in part of that weight.", "The empty d shell of Sr is projected on for the shares, and not for the counts.", "The d shell of Sr is wide enough to take in part of the neighbours' states, so its weight at the Fermi level can be too high.", "These states are calculated without spin–orbit coupling, which would split In 5p."], "caution": "The crystal's structure or ground state is in some doubt; see the notes after the results.", "values": {"filled_shells": {"In 5s": {"electrons_per_atom": 1.6, "centre_eV": -5.24, "lower_mark_eV": -6.3, "upper_mark_eV": -2.9}, "In 5p": {"electrons_per_atom": 2.7, "centre_eV": -1.31, "lower_mark_eV": -3.4, "upper_mark_eV": -0.5}, "Ga 4s": {"electrons_per_atom": 1.7, "centre_eV": -5.68, "lower_mark_eV": -6.7, "upper_mark_eV": -3.3}, "Ga 4p": {"electrons_per_atom": 2.6, "centre_eV": -1.24, "lower_mark_eV": -3.0, "upper_mark_eV": -0.5}}, "states_at_the_fermi_level_per_eV_per_atom": 0.22, "mean_states_per_eV_per_atom_in_ranges_from_the_fermi_level": {"−1.5 to 0 eV": 0.72, "−0.3 to 0 eV": 0.2, "0 to 0.3 eV": 0.36, "0 to 1.5 eV": 0.53}, "shares_at_the_fermi_level_percent": {"Sr 4d": 38, "In 5p": 29, "Ga 4p": 24, "In 5s": 2, "Ga 4s": 2, "the rest": 4}, "states_at_the_fermi_level_per_eV_per_atom_of_its_element": {"Sr 4d": 0.17, "In 5s": 0.02, "In 5p": 0.26, "Ga 4s": 0.02, "Ga 4p": 0.21}}, "structure": {"cell": {"a": 5.64, "c": 3.992}, "sites": [["Sr", "2e", 0, 0.5, 0.5], ["In", "1a", 0, 0, 0], ["Ga", "1c", 0.5, 0.5, 0]], "relaxed_in": "r²SCAN", "starting_structure": "a calculated one from the Alexandria database"}, "ground_state": {"method": "r²SCAN", "program": "our DFT code", "energy_above_hull_meV_per_atom": 78, "magnetic_order": "antiferromagnetic"}, "notes_on_the_results": {"notes": ["Within 1.5 eV of the Fermi level the density of states, per eV and atom and averaged over about 0.1 eV, is highest (1.22) at −1.35 eV. It stays above half of that from −1.63 to −0.43 eV, which reaches beyond those 1.5 eV. Within 1.5 eV of the Fermi level it is lowest (0.11) at −0.05 eV.", "The remaining notes are on the crystal's structure and ground state.", "Only some starts reach its moments, and DFT often gives such a metal moments that the real one lacks, so this one's may not be real."]}, "run_times": {"this_property": ["Our DFT code, r²SCAN single point with density of states, 8 runs (8 atoms, 1,296-point k-mesh for the density of states, spin-polarised): from 21 s (245 k-points) to 88 s (700 k-points) on 16 vCPUs, summing to 6.8 min.", "Of these, the runs added for the analysis of the shells (methods run: r²SCAN) used 50 vCPU-minutes.", "Of these, the runs added for the analysis of the Fermi level (methods run: r²SCAN) used 60 vCPU-minutes.", "A calculation may also rest on runs that weren't added for it."]}}